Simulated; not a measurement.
{"formula": "Bi", "space_group": "R-3m", "property": "phonon spectrum", "method": {"name": "harmonic phonons by finite displacements in r²SCAN+rVV10", "program": "The DFT code for the forces and phonopy 4.13 for the interpolation, with our own scripts for the force constants and sums", "known_error": "In our tests on crystals that r²SCAN makes metals without moments, the entropy at 298 K was typically 2% from the measured one and at worst 13% too low (13 crystals), the highest optical frequency at Γ, without any longitudinal shift, typically 4% and at worst 14% (14), and the zone's boundary wasn't tested."}, "notes": ["The force constants are from frozen waves at 8 distinct wavevectors, on a superlattice that is at least 13 Å across.", "The electrons are smeared by 0.15 eV, which weakens any anomaly that comes from the Fermi surface.", "The sums over the modes are given whether or not the crystal survives to each temperature, and leave out anharmonicity, thermal expansion and the electrons' part.", "The k-points can move a metal's low modes far: in our tests a denser mesh raised one by half in one metal, and made a large imaginary one real in another.", "An instability that the Fermi surface causes between the calculated wavevectors could be missed, as could a weak one to a uniform strain.", "The Debye temperature is that of a Debye spectrum with the same mean frequency, and can lie far from the usual one, which rests on the sound waves.", "The dispersion's lines are in the reciprocal axes of the conventional cell, and run from Γ up to the wave that doubles the primitive cell. A point with * is interpolated, which is least sure for the lowest branches, and can make a real mode imaginary.", "Wavevectors q are in the reciprocal axes of the conventional cell.", "The vibrations are calculated without spin–orbit coupling, which can shift them with such heavy atoms."], "structure": {"cell": {"a": 4.52, "c": 12.042}, "sites": [["Bi", "6c", 0, 0, 0.2336]], "relaxed_in": "r²SCAN+rVV10", "starting_structure": "a measured one from the Crystallography Open Database"}, "values": {"has_imaginary_modes": false, "highest_frequency_cm-1": 122, "optical_frequencies_at_gamma_cm-1": [82, 82, 110], "frequencies_at_zone_boundary_cm-1": {"q = (0, 1/2, 1)": [25, 28, 36, 89, 96, 105], "q = (0, 0, 3/2)": [38, 38, 55, 110, 110, 122], "q = (1/2, 0, 1/2)": [47, 59, 60, 105, 105, 114]}, "dispersion_cm-1": {"(ζ, 0, 0)": {"ζ = 0": [0, 0, 0, 82, 82, 110], "ζ = 3/8*": [39, 43, 61, 97, 104, 110], "ζ = 3/4": [31, 41, 55, 101, 105, 114], "ζ = 9/8*": [29, 35, 48, 101, 107, 116], "ζ = 3/2": [25, 28, 36, 89, 96, 105]}, "(ζ, ζ, 0)": {"ζ = 0": [0, 0, 0, 82, 82, 110], "ζ = 1/6*": [25, 42, 54, 95, 103, 106], "ζ = 1/4": [33, 55, 57, 99, 105, 106], "ζ = 1/3*": [36, 48, 56, 98, 102, 103], "ζ = 1/2": [25, 28, 36, 89, 96, 105]}, "(0, 0, ζ)": {"ζ = 0": [0, 0, 0, 82, 82, 110], "ζ = 3/8*": [13, 13, 21, 87, 87, 112], "ζ = 3/4*": [26, 26, 39, 97, 97, 116], "ζ = 9/8*": [35, 35, 51, 107, 107, 120], "ζ = 3/2": [38, 38, 55, 110, 110, 122]}}, "density_of_states": {"bin_width_cm-1": 10, "percent_of_modes": [0, 1, 6, 17, 13, 12, 1, 0, 1, 15, 28, 6, 0]}, "mean_frequency_cm-1": 72, "debye_temperature_of_the_mean_frequency_K": 138, "widest_gap_cm-1": 19, "branch_groups": [{"branches": 3, "range_cm-1": [0, 63]}, {"branches": 3, "range_cm-1": [82, 122]}], "zero_point_energy_meV_per_atom": 13.4, "vibrational_free_energy_meV_per_atom": {"50 K": 10, "100 K": -1, "200 K": -40, "298 K": -90, "600 K": -291, "1000 K": -618}, "vibrational_entropy_J_per_K_mol_atoms": {"50 K": 14.3, "100 K": 28.4, "200 K": 44.7, "298 K": 54.5, "600 K": 71.8, "1000 K": 84.6}, "isochoric_heat_capacity_J_per_K_mol_atoms": {"50 K": 17.4, "100 K": 22.5, "200 K": 24.3, "298 K": 24.6, "600 K": 24.9, "1000 K": 24.9}, "isochoric_specific_heat_at_298_K_J_per_g_K": 0.118, "mean_on_site_force_constant_N_per_m": {"Bi": 76}, "rms_displacement_along_one_axis_at_298_K_Å": {"Bi": 0.125}, "rms_displacement_along_one_axis_at_0_K_Å": {"Bi": 0.038}, "rms_displacement_by_axis_at_298_K_Å": {"Bi": {"c": 0.129, "perpendicular to c": 0.124}}}, "measured": ["The measured heat capacity is 25.5 J/(K·mol of atoms), at 298 K, from a thermochemical table (quoted by the CRC Handbook of Chemistry and Physics, 2000).", "The measured standard entropy is 56.7 J/(K·mol of atoms), at 298 K, from a thermochemical table (quoted by the CRC Handbook of Chemistry and Physics, 2000).", "The measured highest Raman-active phonon that isn't an LO mode is 97 cm⁻¹, by Raman spectroscopy, on a single crystal (Yu et al., arXiv:2311.01321, 2023).", "A measured heat capacity is at constant pressure, and so tends to lie above one at constant volume. It also includes any share of the spins and of the conduction electrons.", "A measured entropy includes any share of the spins and of the conduction electrons, and what expansion adds, which a value at a fixed volume leaves out.", "A measured frequency includes anharmonicity, which a harmonic one leaves out, and a mode that the measurement doesn't see can lie higher.", "Measured: Debye temperature 119 K (rhombohedral).", "Measured: Debye temperature 120 K (rhombohedral, calorimetric).", "Measured: Debye temperature 120 K (moderate-temperature value).", "Measured: heat capacity 25.1 J/(mol K) (rhombohedral, 298 K).", "Measured: heat capacity 26.3 J/(mol K) (at STP).", "Measured: highest zone-centre phonon 98 cm⁻¹ (rhombohedral (A7), Raman).", "Measured: highest zone-centre phonon 90 cm⁻¹ (rhombohedral, single crystal, 300 K, Raman scattering).", "Measured: standard entropy 13.6 cal/(mol K), or 56.9 J/(K·mol of atoms) (metallic, 298 K).", "Measured: standard entropy 56.74 J/(mol K) (rhomb, 298 K)."], "ground_state": {"method": "r²SCAN+rVV10", "program": "dft", "energy_above_hull_meV_per_atom": 0, "magnetic_order": "none"}, "notes_on_the_results": {"notes": ["The zone's boundary is listed only where a wave doubles the cell. The softest mode there moves the atoms mostly perpendicular to c."]}, "run_times": {"this_property": ["r²SCAN+rVV10 single point (2 atoms, 3,456 k-points): 14 s on 4 vCPUs (AMD EPYC).", "r²SCAN+rVV10 single point, 15 runs: from 13 s (2 atoms, 3,456 k-points) to 63 s (8 atoms, 864 k-points) on 16 vCPUs (AMD EPYC), summing to 10 min.", "phonopy, phonon spectrum and thermal properties from given force constants (2 atoms): 1 s on 4 vCPUs (Intel Xeon).", "phonopy, phonon density of states from given force constants (2 atoms): 2 s on 4 vCPUs (Intel Xeon).", "phonopy, phonon dispersion from given force constants (2 atoms): 1 s on 4 vCPUs (Intel Xeon).", "Together these used 2.8 vCPU-hours."]}}